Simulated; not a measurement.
{"material": "amorphous SiO₂/largely crystalline HfO₂ with an oxide layer of 50% Nb and 50% P", "family": "dipole layers between amorphous silica and largely crystalline hafnia", "design": {"dopant": "P", "codopant": "Nb", "share": 50}, "added_cations_1e14_per_cm2": {"Nb": 3.63, "P": 3.63}, "method": "Learned potentials made this structure. NEP89 quenched the two films, and PET-MAD relaxed them, and then, with every mass set to 25 u, melted the middle of the stack at 5000 K, held it at 3200 K for 4.5 ps, cooled it to 1400 K in 9 ps and then to 100 K, and relaxed it. r²SCAN at 500 eV (PAW, Γ point, dipole correction) then relaxed it for up to 12 steps, towards 0.12 eV/Å. Atoms tagged 0 stayed where the potentials put them, and those tagged 2 moved as one body. The undoped stacks' and crystalline oxides' values were calculated beforehand in the DFT code, with the same PAW files. A threshold shift is the vacuum step of a blank, which is the same stack with a layer of HfO₂, less this stack's. In trials with P alone, no chain of bonds joined the silica to the hafnia in 3 of 16 cells. The shift of such a cell is that of two separate faces with the oxide between them, and not of a bonded gate stack.", "check_against_measurements": "This method missed its check: for six elements, differences between mean shifts were 0.32 V off, where 0.25 was allowed and predicting no change gives 0.44. That supports a large change's direction, and not its size. The other quantities are unchecked. No measured shift was compared for Nb. No measured shift was compared for P.", "limits": "There is no silicon channel, gate metal or fixed charge, and the layer was put at the interface by hand. The potentials have no explicit long-range electrostatics. PET-MAD's energies favour large dipoles more than r²SCAN's do, so it probably exaggerates differences between layers. The slab's free faces can set its gap. The melt's height is fixed by an assumed volume for each oxide, which the added thickness mostly repeats.", "note": "This is one small glass. Its step scatters from glass to glass by 0.6 to 1.2 V, depending on the layer, so only the mean of many is a prediction. A state's shares are as the DFT code divides it among the atoms, and another division would give other shares.", "zero_of_the_shifts": "The blank only adds HfO₂ to HfO₂, which should shift nothing, yet its vacuum step lies 0.26 ± 0.05 V from that of the stack with no layer, for an unknown cause. So the zero of these shifts is unsure by about that much, and those from the blank were mostly more negative than the measured ones.", "threshold_shift_of_all_cells_V": {"mean": -0.368, "standard_error": 0.099, "cells": 125, "mean_from_the_stack_with_no_layer": -0.098}, "r2SCAN": {"vacuum_step_hafnia_less_silica_eV": -1.445, "slab_gap_eV": 1.537, "highest_filled_state_shares": {"O": 0.93, "Si": 0.06, "Hf": 0.0, "Nb": 0.0, "P": 0.0}, "lowest_empty_state_shares": {"O": 0.35, "Si": 0.01, "Hf": 0.02, "Nb": 0.61, "P": 0.01}, "threshold_shift_V": -0.385, "largest_force_left_eV_per_angstrom": 0.103, "dopants": {"Nb": {"effective_coordination_number": 4.1, "oxygen_bond_angstrom": 1.889, "share_of_its_oxygens_on_Si": 0.11, "share_of_its_oxygens_on_Hf": 0.61}, "P": {"effective_coordination_number": 3.95, "oxygen_bond_angstrom": 1.531, "share_of_its_oxygens_on_Si": 0.2, "share_of_its_oxygens_on_Hf": 0.53}}, "Si_O_Si_bridges": 45, "oxygens_on_one_Si": 6, "O_O_bonds": 0}, "structure_from_the_learned_potentials": {"cell_angstrom": [10.5, 10.5, 30.0], "elements": "O O Si O O Si O O O O Si Si O Si O O Si Si Si O Si O O O Si Si O O O O Si Si O O O O Si O O O O O Si O Si Si O Si O O O O Si O O O O O O O O Si O Si Si Si O O Si O O O O O Hf O O O O O O Hf Hf Hf Hf O Hf Hf O O O O O O O Hf O Hf O O O O O O Hf O Hf Hf O O Hf O Hf O O O O O Hf Hf Hf O O Hf O O O Hf O O O Hf Hf O O Hf O O O O Hf Hf O O O O Nb P O O O O O O O Nb O Nb O O O O O O P O O Nb P O P O", "tags": "1001110011011110011100101001010001101000000101000011000101100111111101012112212121111221111122222121122112221122212211111111222211122122121122221111111111111111111111111111", "positions_angstrom": [[7.508, 5.569, 11.021], [4.109, 6.675, 7.371], [1.584, 4.051, 7.895], [9.56, 10.081, 11.717], [1.288, 2.491, 21.244], [0.137, 3.939, 10.356], [2.352, 7.379, 5.618], [8.678, 5.124, 7.512], [4.904, 4.984, 11.238], [9.192, 3.588, 9.636], [1.629, 8.667, 6.339], [8.911, 5.906, 11.785], [0.81, 8.938, 13.043], [1.225, 9.356, 9.307], [8.031, 1.324, 10.454], [1.655, 8.47, 7.965], [7.398, 9.168, 8.428], [1.965, 10.037, 13.353], [9.047, 0.056, 10.275], [4.663, 4.188, 13.72], [3.836, 0.393, 6.196], [2.869, 3.189, 7.427], [3.228, 6.301, 12.764], [0.127, 3.354, 7.73], [4.048, 7.792, 12.763], [7.943, 5.652, 6.148], [7.91, 9.407, 5.328], [0.711, 8.347, 10.479], [6.96, 10.434, 7.507], [5.291, 0.832, 10.117], [5.672, 6.67, 7.791], [6.789, 10.482, 5.887], [5.194, 10.15, 5.646], [2.641, 10.066, 9.718], [2.174, 0.855, 12.382], [5.534, 3.272, 6.553], [10.322, 8.646, 11.821], [0.074, 8.82, 5.851], [6.182, 8.06, 8.487], [6.534, 6.389, 6.46], [7.602, 4.289, 5.275], [2.514, 9.981, 5.944], [3.943, 3.288, 6.197], [3.014, 2.007, 10.132], [9.007, 8.393, 6.053], [2.163, 2.243, 11.504], [3.984, 0.674, 7.802], [2.973, 6.073, 6.365], [8.116, 2.613, 7.178], [3.692, 1.853, 5.443], [0.596, 2.631, 11.216], [1.469, 4.344, 9.497], [9.042, 3.619, 8.026], [3.614, 4.779, 5.543], [7.008, 1.477, 5.242], [4.713, 8.128, 11.414], [8.846, 6.849, 5.501], [10.247, 5.28, 11.151], [8.936, 5.132, 13.235], [8.65, 8.45, 7.652], [5.913, 5.393, 8.759], [3.764, 0.731, 9.427], [10.4, 10.451, 9.273], [6.484, 1.79, 10.718], [3.809, 4.841, 12.423], [6.198, 4.869, 10.278], [9.228, 7.467, 12.032], [6.409, 3.27, 10.078], [7.038, 2.917, 6.012], [7.936, 9.446, 9.879], [1.665, 5.462, 7.117], [2.773, 3.604, 12.189], [0.429, 5.996, 24.751], [7.198, 1.395, 19.432], [8.416, 4.716, 20.023], [8.07, 7.737, 22.743], [5.349, 0.742, 22.938], [9.906, 7.991, 18.811], [8.114, 2.485, 24.697], [3.071, 0.381, 19.425], [0.424, 2.496, 24.756], [3.243, 7.641, 20.415], [0.021, 7.817, 20.637], [3.482, 9.623, 17.68], [10.238, 3.275, 17.234], [0.422, 9.498, 24.758], [6.822, 4.236, 24.324], [6.375, 8.071, 21.008], [4.359, 6.073, 21.116], [7.427, 8.198, 17.662], [1.574, 9.067, 20.781], [10.236, 0.752, 19.721], [8.07, 4.234, 22.739], [8.114, 9.482, 24.703], [5.349, 4.242, 22.934], [1.572, 7.747, 24.329], [0.099, 0.744, 22.94], [5.141, 0.655, 20.029], [2.819, 7.753, 22.742], [8.892, 2.575, 21.12], [5.294, 10.462, 18.142], [8.069, 0.733, 22.744], [5.349, 7.745, 22.936], [5.286, 7.767, 19.343], [1.105, 4.373, 20.741], [0.097, 7.746, 22.942], [4.234, 2.492, 23.223], [6.82, 7.737, 24.327], [9.165, 8.743, 16.08], [9.359, 9.446, 21.21], [1.57, 0.746, 24.332], [8.119, 5.981, 24.698], [9.485, 2.491, 23.226], [4.524, 2.357, 21.073], [5.673, 2.49, 24.751], [2.865, 9.498, 24.702], [1.551, 4.168, 17.108], [9.741, 5.836, 21.125], [4.544, 3.972, 19.775], [6.29, 6.358, 18.326], [6.595, 1.736, 17.458], [10.216, 4.01, 19.223], [8.46, 5.674, 18.081], [1.559, 0.643, 20.692], [2.82, 4.244, 22.738], [2.87, 5.997, 24.692], [2.867, 2.5, 24.7], [9.487, 5.99, 23.225], [2.601, 4.262, 19.532], [7.647, 0.111, 16.72], [1.583, 6.462, 20.613], [9.483, 9.493, 23.229], [6.818, 0.737, 24.329], [4.458, 5.399, 18.171], [5.676, 5.99, 24.748], [4.237, 5.993, 23.22], [6.504, 4.547, 19.488], [0.099, 4.241, 22.94], [7.501, 6.699, 20.184], [6.855, 9.95, 20.728], [1.574, 4.244, 24.327], [4.232, 9.494, 23.227], [5.672, 9.49, 24.755], [2.82, 0.751, 22.745], [5.892, 6.609, 16.277], [1.423, 0.268, 14.725], [9.506, 7.108, 17.234], [1.586, 0.483, 16.255], [6.74, 8.771, 15.305], [6.309, 2.027, 12.384], [8.615, 6.245, 15.45], [0.666, 6.538, 16.997], [5.792, 2.021, 15.475], [9.779, 4.028, 15.352], [7.36, 4.145, 14.72], [8.563, 0.778, 20.587], [5.042, 2.477, 18.537], [2.588, 5.733, 17.372], [4.413, 9.322, 21.124], [2.844, 7.738, 18.424], [4.395, 8.65, 16.133], [5.149, 7.433, 14.024], [1.45, 9.668, 17.027], [8.238, 2.833, 17.394], [8.727, 4.933, 14.746], [3.14, 6.036, 15.794], [3.042, 0.864, 16.543], [6.036, 3.007, 14.001], [5.455, 7.801, 15.462], [0.531, 1.514, 16.678], [7.736, 9.135, 16.487], [3.254, 9.083, 13.469]]}, "structure_after_r2SCAN": {"cell_angstrom": [10.5, 10.5, 30.0], "elements": "O O Si O O Si O O O O Si Si O Si O O Si Si Si O Si O O O Si Si O O O O Si Si O O O O Si O O O O O Si O Si Si O Si O O O O Si O O O O O O O O Si O Si Si Si O O Si O O O O O Hf O O O O O O Hf Hf Hf Hf O Hf Hf O O O O O O O Hf O Hf O O O O O O Hf O Hf Hf O O Hf O Hf O O O O O Hf Hf Hf O O Hf O O O Hf O O O Hf Hf O O Hf O O O O Hf Hf O O O O Nb P O O O O O O O Nb O Nb O O O O O O P O O Nb P O P O", "tags": "1001110011011110011100101001010001101000000101000011000101100111111101012112212121111221111122222121122112221122212211111111222211122122121122221111111111111111111111111111", "positions_angstrom": [[7.555, 5.532, 10.981], [4.109, 6.675, 7.371], [1.584, 4.051, 7.895], [9.599, 10.016, 11.722], [1.408, 2.227, 21.135], [0.173, 3.897, 10.344], [2.352, 7.379, 5.618], [8.678, 5.124, 7.512], [4.996, 4.818, 11.273], [9.22, 3.559, 9.634], [1.629, 8.667, 6.339], [8.952, 5.851, 11.751], [0.9, 8.841, 13.004], [1.264, 9.337, 9.316], [8.094, 1.292, 10.428], [1.655, 8.47, 7.965], [7.398, 9.168, 8.428], [2.085, 9.922, 13.25], [9.096, 0.014, 10.281], [4.722, 4.069, 13.756], [3.836, 0.393, 6.196], [2.869, 3.189, 7.427], [3.303, 6.19, 12.742], [0.127, 3.354, 7.73], [4.166, 7.653, 12.619], [7.943, 5.652, 6.148], [7.91, 9.407, 5.328], [0.734, 8.307, 10.458], [6.96, 10.434, 7.507], [5.345, 0.802, 10.075], [5.672, 6.67, 7.791], [6.789, 10.482, 5.887], [5.194, 10.15, 5.646], [2.692, 10.022, 9.726], [2.231, 0.768, 12.308], [5.534, 3.272, 6.553], [10.365, 8.58, 11.816], [0.074, 8.82, 5.851], [6.182, 8.06, 8.487], [6.534, 6.389, 6.46], [7.602, 4.289, 5.275], [2.514, 9.981, 5.944], [3.943, 3.288, 6.197], [3.059, 1.976, 10.11], [9.007, 8.393, 6.053], [2.206, 2.182, 11.482], [3.984, 0.674, 7.802], [2.973, 6.073, 6.365], [8.116, 2.613, 7.178], [3.692, 1.853, 5.443], [0.641, 2.594, 11.207], [1.508, 4.308, 9.496], [9.042, 3.619, 8.026], [3.614, 4.779, 5.543], [7.008, 1.477, 5.242], [4.831, 7.875, 11.257], [8.846, 6.849, 5.501], [10.298, 5.258, 11.112], [8.974, 5.003, 13.161], [8.65, 8.45, 7.652], [5.913, 5.393, 8.759], [3.806, 0.696, 9.422], [10.456, 10.441, 9.294], [6.546, 1.771, 10.653], [3.884, 4.724, 12.444], [6.241, 4.828, 10.25], [9.27, 7.404, 12.05], [6.494, 3.238, 9.979], [7.038, 2.917, 6.012], [7.977, 9.418, 9.87], [1.665, 5.462, 7.117], [2.838, 3.502, 12.207], [0.508, 5.734, 24.644], [7.32, 1.122, 19.319], [8.547, 4.51, 19.84], [8.148, 7.475, 22.636], [5.428, 0.48, 22.831], [10.049, 7.811, 18.708], [8.192, 2.223, 24.59], [3.18, 0.123, 19.347], [0.502, 2.234, 24.649], [3.339, 7.396, 20.294], [0.121, 7.552, 20.532], [3.595, 9.424, 17.572], [10.372, 3.09, 17.102], [0.501, 9.237, 24.651], [6.9, 3.975, 24.217], [6.469, 7.809, 20.904], [4.479, 5.836, 21.003], [7.568, 7.991, 17.553], [1.677, 8.798, 20.699], [10.348, 0.473, 19.614], [8.148, 3.972, 22.632], [8.192, 9.22, 24.596], [5.427, 3.98, 22.827], [1.65, 7.485, 24.222], [0.178, 0.482, 22.833], [5.256, 0.413, 19.936], [2.898, 7.491, 22.635], [9.014, 2.3, 21.015], [5.404, 10.229, 18.056], [8.148, 0.472, 22.637], [5.427, 7.483, 22.829], [5.406, 7.532, 19.218], [1.227, 4.105, 20.622], [0.175, 7.484, 22.835], [4.312, 2.23, 23.116], [6.898, 7.475, 24.22], [9.301, 8.568, 15.973], [9.461, 9.174, 21.105], [1.648, 0.485, 24.225], [8.197, 5.719, 24.59], [9.563, 2.229, 23.119], [4.647, 2.119, 20.975], [5.751, 2.228, 24.644], [2.944, 9.236, 24.595], [1.689, 3.942, 16.972], [9.844, 5.575, 21.014], [4.677, 3.744, 19.685], [6.406, 6.152, 18.192], [6.724, 1.54, 17.364], [10.358, 3.775, 19.09], [8.61, 5.485, 17.963], [1.658, 0.375, 20.596], [2.899, 3.983, 22.631], [2.949, 5.735, 24.586], [2.946, 2.238, 24.593], [9.565, 5.729, 23.118], [2.732, 4.001, 19.428], [7.778, -0.084, 16.655], [1.694, 6.203, 20.468], [9.561, 9.232, 23.122], [6.897, 0.475, 24.222], [4.578, 5.177, 18.069], [5.755, 5.728, 24.641], [4.316, 5.732, 23.113], [6.629, 4.326, 19.341], [0.177, 3.98, 22.833], [7.618, 6.469, 20.06], [6.953, 9.689, 20.646], [1.653, 3.982, 24.22], [4.311, 9.232, 23.12], [5.75, 9.228, 24.648], [2.898, 0.489, 22.638], [5.981, 6.448, 16.152], [1.596, 0.147, 14.642], [9.656, 6.932, 17.124], [1.72, 0.312, 16.172], [6.868, 8.61, 15.213], [6.358, 1.996, 12.314], [8.708, 6.091, 15.382], [0.8, 6.324, 16.888], [5.886, 1.823, 15.404], [9.889, 3.883, 15.239], [7.46, 3.976, 14.689], [8.675, 0.512, 20.479], [5.174, 2.244, 18.458], [2.724, 5.502, 17.266], [4.514, 9.058, 21.022], [2.961, 7.532, 18.307], [4.502, 8.495, 15.998], [5.284, 7.318, 13.889], [1.565, 9.478, 16.902], [8.36, 2.654, 17.321], [8.81, 4.782, 14.67], [3.28, 5.854, 15.705], [3.163, 0.706, 16.496], [6.098, 2.878, 13.971], [5.57, 7.652, 15.334], [0.642, 1.321, 16.592], [7.873, 8.946, 16.39], [3.389, 8.986, 13.284]]}, "run_times": ["melt and quench of 2 cells with the learned potential PET-MAD, 64 runs (172 atoms): 2,159 to 6,848 s each on 4 vCPUs (AMD EPYC, Intel Xeon).", "r²SCAN relaxation, 127 runs (172 atoms): 137 to 785 s each on 16 vCPUs (AMD EPYC, Intel Xeon).", "HSE06 single point, 4 runs (172 atoms): 536 to 922 s each on 16 vCPUs (AMD EPYC, Intel Xeon)."]}